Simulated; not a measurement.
{"film": "amorphous In–Ga–Zn oxide (In:Ga:Zn = 2:3:1)", "defect": "one added H", "method": "Plane-wave PAW DFT in VASP 6.6.1, with the potentials In_d, Ga_d_GW, Zn, O and H, at 450 eV, in a periodic amorphous cell of about 72 metal atoms, made self-consistent at the one k-point (¼, ¼, ¼). Each run begins with a rough one in PBEsol, which in a charged cell gives a BRMIX warning, as it starts from neutral atoms. Every run is a single point at a structure that r²SCAN relaxed in our DFT code, in a cell that a learned potential had quenched. A defect's structure is a minimum from a search about one site. It needn't be the lowest there, nor its charge the stable one. The cell has one defect for about 100 O, and a uniform background cancels any charge. Its O are matched to the perfect film's by the least movement, which also names any vacant site, and a distance from the defect is from the nearest of that site and its H. The O K edge is the absorption of X-rays by one O's 1s electron, in the dipole approximation, as the mean of three polarisations. The cell is made self-consistent, without spin, with a whole 1s electron or half of one taken from that O and from the cell, in the meta-GGA r²SCAN or LAK. With that density held, the empty levels are found at four special k-points. A line's energy is its level, plus the cost in total energy of the whole hole in the same functional, plus one constant for each method, which puts crystalline ZnO's highest peak at 537.6 eV, the median of seven published spectra, which span 1.1 eV. Lines are Gaussians, 1 eV wide at half height, and there are no vibrations or excitations of a second electron. Everything is for 528 to 548 eV. The edge is where the cross-section first reaches 0.25 Mb, the mean energy is weighted by it, and a peak is a maximum that stands out by 3% of the highest. An initial-state shift is the depth of r²SCAN's 1s level with no hole, less the mean in the perfect cell. For that, the levels of the half of the atoms that lie furthest from the defect are aligned with the perfect cell's. The O is the hydroxyl's, or at a vacancy the one within 4 Å whose level the vacancy changes most, up or down. It's compared with the O at the same site of the perfect film. A film's spectrum would be the mean over all its O. The initial-state shifts aren't corrected for the charged defect's periodic images or background. In, Ga and Zn count as bonded to O within 2.65, 2.35 and 2.5 Å, and to H within 2.45, 2.2 and 2.25, and H to O within 1.3.", "film's_making": "The film is modelled by 8 cubic, periodic and stoichiometric cells of 174 atoms, with no surface and no hydrogen of their own. A learned potential cooled each from a melt, at 10 K/ps from 1,900 to 700 K, at no pressure. r²SCAN relaxed the cells to zero pressure, though a cube keeps a shear stress of about 1 GPa, and aged them: it put a vacancy (neutral, and +2) or a proton at each O, or a hydride beside each metal atom, relaxed, undid that and relaxed again, and kept any form that was over 0.04 eV lower with no O–O or metal–metal bond. A wider search can still find lower ones. A sputtered or ALD film isn't made so, and its structure may differ.", "known_errors": "At three sites in r²SCAN with a whole hole, a 3×3×3 mesh in place of the four k-points changed the cross-section by 1% on average, and moved the edge and peaks by at most 0.1 eV, though a faint peak can come or go. No larger cell was tried, and no second code has repeated a spectrum.", "lab_check": "Six measured peaks of crystalline β-Ga₂O₃, In₂O₃ and Mg(OH)₂ were compared with our nearest ones. On the scale that we had fixed beforehand, from the highest peaks of ZnO and MgO, r²SCAN's with a whole hole were 1.0 eV off on average, or 30% of the peaks' spacing, which misses our bar of 15%. That matched different peaks of MgO, so after seeing the spectra we set the scale here on ZnO alone. On it the miss is 0.5 eV (15%) with a whole hole in either functional, which is no fresh test. Half a hole does as well on the oxides, but gives no separate first peak in the hydroxide. The heights weren't checked, and we found no measured spectrum of a film like these or of a defect.", "series": "O K edges: added H atoms in amorphous In–Ga–Zn oxide (In:Ga:Zn = 2:3:1)", "cell": {"name": "cell 1, site 167", "atoms_with_no_defect": "In24 Ga36 Zn12 O102", "side_Å": 13.03, "film's_density_g/cm³": 5.81}, "charge": "+1", "hydrogen_is": "a hydroxyl", "atoms_within_4_Å_of_the_defect_or_described_below,_by_their_numbers_in_this_cell,_xyz_in_Å": "H 174: 0.00 0.00 0.00; O 120: -0.16 0.33 0.91; O 122: -0.38 -1.07 -1.59; O 100: 2.42 0.23 0.76; Ga 55: -1.70 -0.58 1.85; Zn 62: -0.96 2.23 0.89; Ga 46: 1.28 -0.36 2.23; O 129: -1.27 -2.19 0.87; Ga 50: -1.57 -2.27 -0.95; O 85: -2.66 1.07 1.16; O 156: 0.88 3.03 0.33; Ga 54: 2.44 2.07 0.62; Ga 56: 0.38 -3.06 1.05; O 159: -0.37 -0.69 3.18; Ga 51: -0.47 -0.45 -3.28; O 167: 1.63 -2.21 2.08; O 101: -1.59 3.02 -0.81; O 115: -0.55 1.43 -3.25; O 150: 2.16 1.07 -2.72; O 164: -3.09 0.61 -1.84; Ga 44: -2.02 2.04 -2.33; O 114: 1.38 -3.71 -0.34", "O": "atom 120", "is": "a hydroxyl's O", "neighbours_(and_how_many_O_each_metal_has)": "Ga at 2.02 Å (5 O), Ga at 2.06 Å (5 O), Zn at 2.06 Å (5 O); H at 0.985 Å", "from_the_defect_Å": 0.98, "in_the_perfect_film": "Ga at 1.84 Å (5 O), Ga at 1.86 Å (5 O), Zn at 1.94 Å (5 O)", "moved_from_there_Å": 0.96, "initial-state_shift_in_r²SCAN_eV": 0.9, "of_which_the_change_from_the_perfect_film_eV": 1.32, "absorption_in_the_perfect_film": {"cross-section_in_Mb_at_every_0.5_eV_from_528_eV": {"r²SCAN, whole hole": "0.00 0.00 0.00 0.00 0.00 0.01 0.02 0.06 0.13 0.25 0.41 0.67 0.95 1.07 1.18 1.12 0.87 0.79 0.76 0.64 0.50 0.44 0.47 0.50 0.56 0.67 0.72 0.62 0.48 0.41 0.41 0.47 0.48 0.42 0.37 0.37 0.39 0.42 0.44 0.43 0.45", "r²SCAN, half a hole": "0.00 0.00 0.00 0.00 0.01 0.02 0.05 0.08 0.13 0.20 0.32 0.47 0.68 0.98 1.24 1.19 1.01 1.02 0.99 0.79 0.64 0.62 0.59 0.55 0.63 0.81 0.86 0.72 0.58 0.52 0.56 0.60 0.55 0.47 0.43 0.44 0.47 0.50 0.50 0.49 0.53", "LAK, whole hole": "0.00 0.00 0.00 0.00 0.00 0.01 0.03 0.07 0.15 0.27 0.44 0.71 1.01 1.20 1.19 0.94 0.73 0.75 0.74 0.60 0.47 0.43 0.46 0.48 0.54 0.64 0.67 0.58 0.46 0.39 0.40 0.46 0.47 0.40 0.35 0.35 0.38 0.42 0.44 0.44 0.46"}, "peaks_in_eV_(and_Mb)": {"r²SCAN, whole hole": "535.1 (1.20), 540.9 (0.72), 543.8 (0.49)", "r²SCAN, half a hole": "535.1 (1.27), 540.8 (0.87), 543.5 (0.60)", "LAK, whole hole": "534.7 (1.23), 536.7 (0.76), 540.8 (0.67), 543.8 (0.48)"}, "edge_eV": {"r²SCAN, whole hole": 532.5, "r²SCAN, half a hole": 532.74, "LAK, whole hole": 532.43}, "mean_energy_eV": {"r²SCAN, whole hole": 539.03, "r²SCAN, half a hole": 539.39, "LAK, whole hole": 538.96}}, "absorption_with_the_defect": {"cross-section_in_Mb_at_every_0.5_eV_from_528_eV": {"r²SCAN, whole hole": "0.00 0.00 0.00 0.00 0.00 0.00 0.00 0.00 0.00 0.01 0.03 0.09 0.21 0.41 0.67 0.98 1.23 1.37 1.22 1.15 1.16 0.98 0.89 0.82 0.67 0.53 0.48 0.53 0.61 0.75 0.81 0.71 0.58 0.47 0.43 0.41 0.43 0.46 0.46 0.42 0.39", "r²SCAN, half a hole": "0.00 0.00 0.00 0.00 0.00 0.00 0.00 0.00 0.01 0.03 0.06 0.12 0.20 0.32 0.51 0.70 0.78 0.87 0.97 1.02 1.02 0.98 1.00 1.03 1.01 0.92 0.87 0.78 0.75 0.89 1.02 0.99 0.80 0.63 0.56 0.54 0.56 0.57 0.55 0.52 0.46", "LAK, whole hole": "0.00 0.00 0.00 0.00 0.00 0.00 0.00 0.00 0.00 0.01 0.03 0.09 0.21 0.42 0.71 1.09 1.36 1.32 1.07 1.04 1.09 0.95 0.85 0.78 0.64 0.50 0.45 0.50 0.58 0.70 0.79 0.72 0.58 0.48 0.44 0.43 0.43 0.44 0.44 0.42 0.38"}, "peaks_in_eV_(and_Mb)": {"r²SCAN, whole hole": "536.5 (1.37), 542.9 (0.82), 546.7 (0.46)", "r²SCAN, half a hole": "537.7 (1.03), 539.6 (1.03), 543.1 (1.03)", "LAK, whole hole": "536.2 (1.39), 537.9 (1.10), 543.0 (0.79)"}, "edge_eV": {"r²SCAN, whole hole": 534.11, "r²SCAN, half a hole": 534.22, "LAK, whole hole": 534.11}, "mean_energy_eV": {"r²SCAN, whole hole": 539.93, "r²SCAN, half a hole": 540.68, "LAK, whole hole": 539.9}}, "change_from_the_perfect_film_eV": {"edge": {"r²SCAN, whole hole": 1.61, "r²SCAN, half a hole": 1.49, "LAK, whole hole": 1.67}, "mean energy": {"r²SCAN, whole hole": 0.9, "r²SCAN, half a hole": 1.29, "LAK, whole hole": 0.94}}, "run_times": ["r²SCAN ground state, with core levels and field gradients, in VASP, 2 runs (174 to 175 atoms): 530 to 810 s each on 16 vCPUs (AMD EPYC, Intel Xeon).", "r²SCAN single point with a core hole, and its absorption at that density, in VASP, 2 runs (174 to 175 atoms): 1,549 to 2,184 s each on 16 vCPUs (AMD EPYC, Intel Xeon).", "r²SCAN single point with half a core hole, and its absorption at that density, in VASP, 2 runs (174 to 175 atoms): 2,306 to 3,054 s each on 16 vCPUs (AMD EPYC).", "LAK single point with a core hole, and its absorption at that density, in VASP, 2 runs (174 to 175 atoms): 1,635 to 2,371 s each on 16 vCPUs (AMD EPYC).", "LAK ground state, with core levels and field gradients, in VASP, 2 runs (174 to 175 atoms): 603 to 1,054 s each on 16 vCPUs (AMD EPYC)."]}